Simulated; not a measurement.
{"formula": "NaBrO2", "space_group": "P2_1/c", "property": "Bader charges", "method": {"name": "r²SCAN, with Bader's analysis of the density", "program": "our DFT code", "known_error": "In our tests on over 100 crystals, our DFT code's and VASP's mean charges of an element differed by 0.01 e in the median, and by about 0.3 e at most, in perchlorates, where our DFT code's match a calculation with all the electrons."}, "notes": ["A Bader charge is not an oxidation state: in a salt it's usually smaller, and in an alloy it also counts how the atoms share the space.", "Our own script averages the atoms' charges, and gives any maximum of the density on a bond between two like atoms of a non-metal or metalloid to those atoms.", "The remaining notes are on the crystal's structure and ground state.", "The gap in r²SCAN is typically 20 to 30% too narrow, by our tests."], "caution": "The crystal's structure or ground state is in some doubt; see the notes after the results.", "structure": {"cell": {"a": 4.334, "b": 11.197, "c": 6.324, "beta": 118.03}, "sites": [["Na", "4e", 0.1144, 0.1543, 0.1085], ["Br", "4e", 0.3721, 0.08, 0.701], ["O", "4e", 0.216, 0.5441, 0.7623], ["O", "4e", 0.4566, 0.1954, 0.9062]], "relaxed_in": "r²SCAN", "starting_structure": "a calculated one from the Materials Project"}, "values": {"mean_charges_e": {"Na": 0.89, "Br": 1.08, "O": -0.99}, "mean_basin_volumes_Å3": {"Na": 9.4, "Br": 22.8, "O": 17.6}}, "ground_state": {"method": "r²SCAN", "program": "our DFT code", "energy_above_hull_meV_per_atom": 331, "magnetic_order": "none"}, "notes_on_the_results": {"notes": ["The remaining notes are on the crystal's structure and ground state.", "Learned potentials relaxed some other structures of this formula and put them higher, and DFT didn't calculate them, so one may still be lower."]}, "run_times": {"this_property": ["Our DFT code, r²SCAN single point with Bader charges (16 atoms, 140 k-points): 7 s on 16 vCPUs (AMD EPYC)."]}}